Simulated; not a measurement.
{"material": "amorphous As₃₈Ge₂₂Te₄₀", "nominal_atomic_percent": {"As": 38.0, "Ge": 22.0, "Te": 40.0}, "how_its_cells_were_made": "A learned potential (a NEP) cooled 6 melts of about 100 atoms (starting temperature 1200 K) at 0.7 K/ps, under 0.3 GPa, and another, PET-MAD, annealed them. VASP, in r²SCAN+rVV10 without spin, then relaxed each glass's atoms and volume at 0 K. The melts were cooled under a load, which was chosen to bring six trial glasses near their measured densities. So fast a quench leaves more disorder than a real glass has, and the composition may really crystallise or unmix.", "cell": "Number 5 of 6. One cell's values scatter about the glass's.", "atoms_in_the_cell": {"As": 38, "Ge": 22, "Te": 40}, "structure": {"method": "A learned potential's quench, last relaxed in r²SCAN+rVV10 by our DFT code.", "cubic_cell_side_angstrom": 14.526, "positions_angstrom": {"As": [[10.04, 0.22, 10.9], [8.62, 1.69, 14.03], [1.68, 5.09, 6.31], [7.56, 1.86, 8.24], [13.7, 1.43, 4.52], [2.64, 10.5, 6.28], [9.46, 7.75, 5.55], [10.15, 2.53, 4.52], [12.74, 1.8, 13.55], [13.89, 11.96, 4.75], [8.62, 0.64, 4.98], [1.57, 6.0, 2.88], [4.26, 10.09, 14.19], [9.62, 12.69, 2.9], [6.92, 5.49, 13.55], [8.47, 13.09, 0.71], [4.65, 13.9, 14.5], [10.55, 5.56, 2.78], [8.07, 4.49, 5.81], [8.86, 7.3, 3.13], [1.33, 7.44, 6.97], [3.06, 11.11, 10.55], [8.81, 4.02, 8.15], [12.32, 13.86, 4.71], [6.14, 13.1, 1.78], [11.78, 13.72, 2.29], [14.26, 9.14, 9.33], [2.78, 2.4, 4.99], [14.51, 5.04, 4.52], [10.87, 9.62, 11.54], [6.93, 2.27, 5.85], [3.04, 8.25, 5.34], [1.14, 0.71, 5.89], [8.38, 12.0, 9.89], [9.23, 0.23, 7.36], [2.97, 12.07, 0.27], [13.34, 7.28, 4.93], [10.45, 5.25, 0.35]], "Ge": [[5.07, 10.63, 11.92], [10.54, 2.02, 12.5], [1.41, 5.41, 10.59], [12.81, 10.81, 10.57], [7.72, 4.32, 11.56], [1.74, 2.53, 13.2], [7.85, 9.64, 9.42], [1.89, 8.96, 10.56], [11.85, 12.37, 8.7], [1.87, 12.03, 12.56], [4.43, 10.77, 8.09], [7.56, 12.97, 7.71], [6.81, 5.86, 3.26], [12.44, 7.11, 2.62], [14.44, 8.63, 14.08], [9.8, 10.15, 2.74], [13.28, 14.19, 12.27], [6.12, 10.75, 1.1], [1.36, 13.35, 4.28], [2.29, 2.37, 8.98], [8.34, 3.96, 0.36], [3.36, 0.91, 1.56]], "Te": [[1.4, 8.62, 3.33], [4.2, 2.7, 7.24], [0.92, 14.44, 1.91], [5.7, 5.71, 5.61], [8.93, 7.14, 13.82], [13.87, 11.24, 13.02], [1.69, 14.49, 11.72], [3.51, 11.9, 4.29], [7.94, 11.35, 5.66], [0.27, 3.9, 8.2], [4.55, 0.79, 3.87], [10.16, 8.4, 9.29], [14.19, 11.88, 7.37], [8.41, 10.56, 14.43], [2.07, 7.45, 12.67], [14.18, 5.78, 1.11], [10.32, 4.29, 11.25], [6.51, 12.79, 11.55], [5.88, 9.28, 3.25], [6.33, 8.48, 11.19], [3.07, 3.42, 0.93], [12.01, 9.35, 1.31], [13.27, 6.85, 10.05], [3.42, 3.44, 11.16], [6.86, 5.3, 9.31], [7.02, 3.34, 2.49], [11.21, 9.67, 5.1], [12.1, 2.45, 6.34], [11.32, 5.96, 6.1], [5.0, 13.38, 7.74], [12.43, 0.35, 9.75], [6.83, 1.91, 12.16], [12.34, 7.59, 12.63], [10.72, 12.99, 12.74], [3.09, 7.19, 8.96], [1.34, 14.42, 8.75], [11.26, 1.8, 2.21], [5.08, 7.11, 1.75], [6.58, 9.39, 7.05], [13.99, 3.79, 12.28]]}}, "density": {"method": "The volume that VASP's r²SCAN+rVV10 gave after the learned potential's quench.", "known_error": "It was about 4% under the measured density in 32 chalcogenide glasses and films.", "g_per_cm3": 5.17}, "thermal_conductivity": {"method": "Calculated by the harmonic theory of Allen and Feldman, in r²SCAN+rVV10 without spin, by our plane-wave PAW DFT code. That relaxed the cell's atoms again at its volume, to 0.003 eV/Å, and found its force constants by perturbation theory, at 300 eV and Γ. They were interpolated to 4×4×4 wavevectors. The long-ranged forces of the Born charges are left out in this cell, where the filled and empty levels at that k-point, which may be a defect's, lie within 0.5 eV, and the levels there are smeared by 0.05 eV. A mode's diffusivity sums its couplings to the others by the heat flux, and we gave that sum's delta function a Gaussian's standard deviation of 0.37 meV, which is four spacings of the lower half of the modes. The modes have Bose–Einstein statistics, and the structure is frozen at every temperature. Anharmonicity, the long free paths of sound waves, any electrons' heat and a film's interfaces are left out.", "known_error": "It usually reads low, and it failed its check on changes. For about 35 chalcogenide glasses and films at room temperature, it gave a median of about 0.75 of the measured value, and 0.6 to 1.15 for eight in ten. Most bulk selenides read about 0.7, as did Ge₂Sb₂Te₅, the best-measured film, while one laboratory's films and two Te-rich glasses mostly read high. It followed the changes among bulk Ge–Ga–Se glasses, but among like tellurides it did worse than assuming none. Other temperatures are unchecked, and many such glasses soften or crystallise below 600 K.", "at_300_k_w_per_m_k": 0.137, "along_x_y_and_z_at_300_k_w_per_m_k": [0.131, 0.139, 0.14], "by_temperature_w_per_m_k": {"100 K": 0.126, "150 K": 0.132, "200 K": 0.135, "250 K": 0.136, "300 K": 0.137, "400 K": 0.137, "500 K": 0.138, "600 K": 0.138}}, "run_times": ["r²SCAN+rVV10 relaxation, perturbation theory and Allen–Feldman sums in our DFT code (100 atoms): 1,021 s on 16 vCPUs (AMD EPYC)."]}